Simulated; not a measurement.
{"series": "H at the O vacancy of amorphous HfO₂ in a stack of amorphous HfO₂ on amorphous In₂O₃, by its depth at interface 1, amorphous In₂O₃ under amorphous HfO₂", "what_changes": "its depth, and with it the local bonds and strain, which differ from site to site", "about": "These values are gathered from the members' own records, and the series may have further members that aren't given here. A pair of members is compared in the methods that have both. The methods disagree on it if two put it in opposite orders, each by more than any stated margin, and it's otherwise too close to tell if one is within that margin. Signs are counted likewise. A percentage is null where the mean size is within the margin. Agreement between methods doesn't show that they're right.", "quantities": [{"quantity": "the binding energy against the free atoms or radicals, in eV, with the Fermi level at mid-gap in amorphous In₂O₃", "methods_and_checks": ["Plane-wave PAW DFT, with waves that fade out about a cutoff of 510 eV and end at 561, the one k-point (¼, ¼, ¼) and 0.01 eV of Gaussian smearing. The meta-GGA r²SCAN and the screened hybrid HSE06 each relaxed all the atoms, at a fixed lattice. The learned potential PET-MAD proposed the forms. Each defect is in its lowest held charge, and a group such as OH is whole unless a note says otherwise. A layer's band edges are calculated apart, in the same functional on a k-mesh, and lined up by the potential at its inner atoms. They are the bulk material's, and lack a thin layer's confinement, though a monolayer's are those of the lone sheet. A crystal's have r²SCAN's shift from spin–orbit coupling, which nothing else has, and a glass's lie in the tails of its bands. Against 10 measured activation energies of H₂'s reaction with dangling bonds and of the H's loss, with zero-point terms, HSE06 was 0.35 eV off on average (16% of their size). That missed our marks, but beat predicting no change between like cases. The others' mean misses were: HISS 0.36 eV (17%), r²SCAN 0.39 eV (18%). At the Si and Ge of a channel, its barriers counted from H₂ in the gas were on average 0.33 eV too low (21%), and its energies to free an H atom 0.48 eV too high (18%). Some of the measured barriers count from H₂ dissolved in the oxide, which could move that first error by 0.1 eV (6%) either way. Those are all in Si, SiGe, SiC or SiO₂, and no other material's, passivant's or step's energy was checked. r²SCAN's anharmonic X–H stretches were on average 2.6% from 12 measured ones, some of them on free surfaces. That failed our check, as it did no better between like cases than predicting no change. Against 10 measured levels of dangling bonds at Si and SiC under SiO₂, HSE06 was 0.58 eV off on average (28% of the gap). That failed our check, as it did no better between like cases than predicting no change. On Si its +1/0 levels were on average 0.31 eV too low (28%), and its 0/−1 levels 0.13 eV too high (12%). On SiC those of a C adatom over a second-layer C, which may not be the measured centre, were 2.01 eV too high (62%). Against 46 measured levels of main-group defects in bulk crystals, placed in the middle of such stacks' channels, HSE06 gave a value for 43, and was 0.13 eV off on average (7% of the gap). That missed our marks, but beat predicting no change between like cases. Against 24 measured levels of transition metals placed likewise, HSE06 was 0.18 eV off on average (13% of the gap). That passed our check. Against 9 measured levels in insulators, which are less surely assigned, HSE06 gave a value for 7, and was 0.54 eV off on average (8% of the insulator's calculated gap), mostly too low. That missed our marks, but beat predicting no change between like cases. Against 36 measured valence offsets at insulators, HSE06 was 0.73 eV off on average (36% of their size), mostly too low. That missed our marks, but beat predicting no change between like cases. HSE06's isotropic hyperfine couplings were a median of 22% from 9 measured ones. That missed our marks, but beat predicting no change between like cases."], "members": [{"member": "at a depth of 0.0 Å (O113, which was bonded to three Hf and one In)", "note": "At mid-gap HSE06 has the charge +2 when bare, and +3 with the passivant. In HSE06's charge +3 the passivant has left the vacancy's neighbours, and bonds only to O243. The vacancy has itself moved or spread, so that charge's energies and levels include a rearrangement. This site's other passivants may count from the higher form, so their energies needn't compare with these. Bare: In HSE06's charge +2 the form given has rebonded, so that the defect left the site at which it was made, or spread into the glass. With the passivant: In HSE06's charge +3 the form given has rebonded, so that the defect left the site at which it was made, or spread into the glass. A level to a charge that stayed includes that rearrangement, which needn't be undone when the carrier returns.", "HSE06": 3.97, "HISS": 3.98, "r²SCAN": 3.76}, {"member": "at a depth of 1.0 Å (O68, which was bonded to three Hf and one In)", "note": "At mid-gap HSE06 has the charge +2 when bare, and +3 with the passivant. In HSE06's charge +3 the passivant has left the vacancy's neighbours, and bonds only to O202. That charge's energies and levels are those of the open vacancy with the passivant beside it. In HSE06's charge +2 the passivant has left the vacancy's neighbours, and bonds only to O202. That charge's energies and levels are those of the open vacancy with the passivant beside it. In HSE06's charge +1 the passivant has left the vacancy's neighbours, and bonds only to O202. That charge's energies and levels are those of the open vacancy with the passivant beside it. With the passivant: In r²SCAN charge +3 lies 0.19 eV lower, by its relaxation alone, once the defect has moved to a site nearby, which isn't counted here. With the passivant: In charge +3 and +1 the atoms ended in different forms in HSE06 and r²SCAN, so part of their difference is one of structure.", "HISS": 4.31, "r²SCAN": 3.89}, {"member": "at a depth of 2.0 Å (O224, which was bonded to three Hf and one In)", "note": "At mid-gap HSE06 has the charge +2 when bare, and +3 with the passivant. In HSE06's charge +3 the passivant has left the vacancy's neighbours, and bonds only to O204. That charge's energies and levels are those of the open vacancy with the passivant beside it. This site's other passivants may count from the higher form, so their energies needn't compare with these. Bare: In HSE06's charge +2 the stack has rebonded well beyond the defect, and an atom over 5 Å away has moved by over 1 Å. Its energy and levels include that rearrangement."}, {"member": "at a depth of 5.4 Å (O219, which was bonded to two Hf)", "note": "At mid-gap HSE06 has the charge +2 when bare, and +3 with the passivant. In HSE06's charge +3 the passivant has left the vacancy's neighbours, and bonds only to O210. The vacancy has itself moved or spread, so that charge's energies and levels include a rearrangement. This site's other passivants may count from the higher form, so their energies needn't compare with these. Bare: In HSE06's charge +2 the form given has rebonded, so that the defect left the site at which it was made, or spread into the glass. A level to a charge that stayed includes that rearrangement, which needn't be undone when the carrier returns. With the passivant: In HSE06 these atoms have left their sites in the clean stack, by up to 2.1 Å: in charge +3, O95 and O210. The energies and levels of such a charge include that rearrangement. With the passivant: In HSE06's charge +3 the stack has rebonded well beyond the defect, and an atom over 5 Å away has moved by over 1 Å. Its energy and levels include that rearrangement.", "HSE06": 4.26, "HISS": 4.38, "r²SCAN": 3.91}]}, {"quantity": "the energy that passivation takes up, in eV, with atoms exchanged with their elements and the Fermi level at mid-gap in amorphous In₂O₃", "methods_and_checks": ["Plane-wave PAW DFT, with waves that fade out about a cutoff of 510 eV and end at 561, the one k-point (¼, ¼, ¼) and 0.01 eV of Gaussian smearing. The meta-GGA r²SCAN and the screened hybrid HSE06 each relaxed all the atoms, at a fixed lattice. The learned potential PET-MAD proposed the forms. Each defect is in its lowest held charge, and a group such as OH is whole unless a note says otherwise. A layer's band edges are calculated apart, in the same functional on a k-mesh, and lined up by the potential at its inner atoms. They are the bulk material's, and lack a thin layer's confinement, though a monolayer's are those of the lone sheet. A crystal's have r²SCAN's shift from spin–orbit coupling, which nothing else has, and a glass's lie in the tails of its bands. Against 10 measured activation energies of H₂'s reaction with dangling bonds and of the H's loss, with zero-point terms, HSE06 was 0.35 eV off on average (16% of their size). That missed our marks, but beat predicting no change between like cases. The others' mean misses were: HISS 0.36 eV (17%), r²SCAN 0.39 eV (18%). At the Si and Ge of a channel, its barriers counted from H₂ in the gas were on average 0.33 eV too low (21%), and its energies to free an H atom 0.48 eV too high (18%). Some of the measured barriers count from H₂ dissolved in the oxide, which could move that first error by 0.1 eV (6%) either way. Those are all in Si, SiGe, SiC or SiO₂, and no other material's, passivant's or step's energy was checked. r²SCAN's anharmonic X–H stretches were on average 2.6% from 12 measured ones, some of them on free surfaces. That failed our check, as it did no better between like cases than predicting no change. Against 10 measured levels of dangling bonds at Si and SiC under SiO₂, HSE06 was 0.58 eV off on average (28% of the gap). That failed our check, as it did no better between like cases than predicting no change. On Si its +1/0 levels were on average 0.31 eV too low (28%), and its 0/−1 levels 0.13 eV too high (12%). On SiC those of a C adatom over a second-layer C, which may not be the measured centre, were 2.01 eV too high (62%). Against 46 measured levels of main-group defects in bulk crystals, placed in the middle of such stacks' channels, HSE06 gave a value for 43, and was 0.13 eV off on average (7% of the gap). That missed our marks, but beat predicting no change between like cases. Against 24 measured levels of transition metals placed likewise, HSE06 was 0.18 eV off on average (13% of the gap). That passed our check. Against 9 measured levels in insulators, which are less surely assigned, HSE06 gave a value for 7, and was 0.54 eV off on average (8% of the insulator's calculated gap), mostly too low. That missed our marks, but beat predicting no change between like cases. Against 36 measured valence offsets at insulators, HSE06 was 0.73 eV off on average (36% of their size), mostly too low. That missed our marks, but beat predicting no change between like cases. HSE06's isotropic hyperfine couplings were a median of 22% from 9 measured ones. That missed our marks, but beat predicting no change between like cases."], "members": [{"member": "at a depth of 0.0 Å (O113, which was bonded to three Hf and one In)", "note": "At mid-gap HSE06 has the charge +2 when bare, and +3 with the passivant. In HSE06's charge +3 the passivant has left the vacancy's neighbours, and bonds only to O243. The vacancy has itself moved or spread, so that charge's energies and levels include a rearrangement. This site's other passivants may count from the higher form, so their energies needn't compare with these. Bare: In HSE06's charge +2 the form given has rebonded, so that the defect left the site at which it was made, or spread into the glass. With the passivant: In HSE06's charge +3 the form given has rebonded, so that the defect left the site at which it was made, or spread into the glass. A level to a charge that stayed includes that rearrangement, which needn't be undone when the carrier returns.", "HSE06": -1.7, "HISS": -1.72, "r²SCAN": -1.42}, {"member": "at a depth of 1.0 Å (O68, which was bonded to three Hf and one In)", "note": "At mid-gap HSE06 has the charge +2 when bare, and +3 with the passivant. In HSE06's charge +3 the passivant has left the vacancy's neighbours, and bonds only to O202. That charge's energies and levels are those of the open vacancy with the passivant beside it. In HSE06's charge +2 the passivant has left the vacancy's neighbours, and bonds only to O202. That charge's energies and levels are those of the open vacancy with the passivant beside it. In HSE06's charge +1 the passivant has left the vacancy's neighbours, and bonds only to O202. That charge's energies and levels are those of the open vacancy with the passivant beside it. With the passivant: In r²SCAN charge +3 lies 0.19 eV lower, by its relaxation alone, once the defect has moved to a site nearby, which isn't counted here. With the passivant: In charge +3 and +1 the atoms ended in different forms in HSE06 and r²SCAN, so part of their difference is one of structure.", "HSE06": -1.93, "HISS": -2.05, "r²SCAN": -1.56}, {"member": "at a depth of 2.0 Å (O224, which was bonded to three Hf and one In)", "note": "At mid-gap HSE06 has the charge +2 when bare, and +3 with the passivant. In HSE06's charge +3 the passivant has left the vacancy's neighbours, and bonds only to O204. That charge's energies and levels are those of the open vacancy with the passivant beside it. This site's other passivants may count from the higher form, so their energies needn't compare with these. Bare: In HSE06's charge +2 the stack has rebonded well beyond the defect, and an atom over 5 Å away has moved by over 1 Å. Its energy and levels include that rearrangement."}, {"member": "at a depth of 5.4 Å (O219, which was bonded to two Hf)", "note": "At mid-gap HSE06 has the charge +2 when bare, and +3 with the passivant. In HSE06's charge +3 the passivant has left the vacancy's neighbours, and bonds only to O210. The vacancy has itself moved or spread, so that charge's energies and levels include a rearrangement. This site's other passivants may count from the higher form, so their energies needn't compare with these. Bare: In HSE06's charge +2 the form given has rebonded, so that the defect left the site at which it was made, or spread into the glass. A level to a charge that stayed includes that rearrangement, which needn't be undone when the carrier returns. With the passivant: In HSE06 these atoms have left their sites in the clean stack, by up to 2.1 Å: in charge +3, O95 and O210. The energies and levels of such a charge include that rearrangement. With the passivant: In HSE06's charge +3 the stack has rebonded well beyond the defect, and an atom over 5 Å away has moved by over 1 Å. Its energy and levels include that rearrangement.", "HSE06": -2.0, "HISS": -2.12, "r²SCAN": -1.58}]}, {"quantity": "the level +3/+1 with the passivant, in eV over the valence edge of amorphous In₂O₃", "methods_and_checks": ["Plane-wave PAW DFT, with waves that fade out about a cutoff of 510 eV and end at 561, the one k-point (¼, ¼, ¼) and 0.01 eV of Gaussian smearing. The meta-GGA r²SCAN and the screened hybrid HSE06 each relaxed all the atoms, at a fixed lattice. The learned potential PET-MAD proposed the forms. Each defect is in its lowest held charge, and a group such as OH is whole unless a note says otherwise. A layer's band edges are calculated apart, in the same functional on a k-mesh, and lined up by the potential at its inner atoms. They are the bulk material's, and lack a thin layer's confinement, though a monolayer's are those of the lone sheet. A crystal's have r²SCAN's shift from spin–orbit coupling, which nothing else has, and a glass's lie in the tails of its bands. Against 10 measured activation energies of H₂'s reaction with dangling bonds and of the H's loss, with zero-point terms, HSE06 was 0.35 eV off on average (16% of their size). That missed our marks, but beat predicting no change between like cases. The others' mean misses were: HISS 0.36 eV (17%), r²SCAN 0.39 eV (18%). At the Si and Ge of a channel, its barriers counted from H₂ in the gas were on average 0.33 eV too low (21%), and its energies to free an H atom 0.48 eV too high (18%). Some of the measured barriers count from H₂ dissolved in the oxide, which could move that first error by 0.1 eV (6%) either way. Those are all in Si, SiGe, SiC or SiO₂, and no other material's, passivant's or step's energy was checked. r²SCAN's anharmonic X–H stretches were on average 2.6% from 12 measured ones, some of them on free surfaces. That failed our check, as it did no better between like cases than predicting no change. Against 10 measured levels of dangling bonds at Si and SiC under SiO₂, HSE06 was 0.58 eV off on average (28% of the gap). That failed our check, as it did no better between like cases than predicting no change. On Si its +1/0 levels were on average 0.31 eV too low (28%), and its 0/−1 levels 0.13 eV too high (12%). On SiC those of a C adatom over a second-layer C, which may not be the measured centre, were 2.01 eV too high (62%). Against 46 measured levels of main-group defects in bulk crystals, placed in the middle of such stacks' channels, HSE06 gave a value for 43, and was 0.13 eV off on average (7% of the gap). That missed our marks, but beat predicting no change between like cases. Against 24 measured levels of transition metals placed likewise, HSE06 was 0.18 eV off on average (13% of the gap). That passed our check. Against 9 measured levels in insulators, which are less surely assigned, HSE06 gave a value for 7, and was 0.54 eV off on average (8% of the insulator's calculated gap), mostly too low. That missed our marks, but beat predicting no change between like cases. Against 36 measured valence offsets at insulators, HSE06 was 0.73 eV off on average (36% of their size), mostly too low. That missed our marks, but beat predicting no change between like cases. HSE06's isotropic hyperfine couplings were a median of 22% from 9 measured ones. That missed our marks, but beat predicting no change between like cases."], "members": [{"member": "at a depth of 0.0 Å (O113, which was bonded to three Hf and one In)", "note": "In HSE06's charge +3 the passivant has left the vacancy's neighbours, and bonds only to O243. The vacancy has itself moved or spread, so that charge's energies and levels include a rearrangement. This site's other passivants may count from the higher form, so their energies needn't compare with these. Bare: In HSE06's charge +2 the form given has rebonded, so that the defect left the site at which it was made, or spread into the glass. With the passivant: In HSE06's charge +3 the form given has rebonded, so that the defect left the site at which it was made, or spread into the glass. A level to a charge that stayed includes that rearrangement, which needn't be undone when the carrier returns.", "HSE06": 3.03, "HISS": 3.61, "TASK": 2.17, "r²SCAN": 2.18}, {"member": "at a depth of 1.0 Å (O68, which was bonded to three Hf and one In)", "note": "In HSE06's charge +3 the passivant has left the vacancy's neighbours, and bonds only to O202. That charge's energies and levels are those of the open vacancy with the passivant beside it. In HSE06's charge +2 the passivant has left the vacancy's neighbours, and bonds only to O202. That charge's energies and levels are those of the open vacancy with the passivant beside it. In HSE06's charge +1 the passivant has left the vacancy's neighbours, and bonds only to O202. That charge's energies and levels are those of the open vacancy with the passivant beside it. With the passivant: In r²SCAN charge +3 lies 0.19 eV lower, by its relaxation alone, once the defect has moved to a site nearby, which isn't counted here. With the passivant: In charge +3 and +1 the atoms ended in different forms in HSE06 and r²SCAN, so part of their difference is one of structure.", "HSE06": 2.53, "HISS": 3.06, "TASK": 2.11, "r²SCAN": 1.77}, {"member": "at a depth of 2.0 Å (O224, which was bonded to three Hf and one In)", "note": "In HSE06's charge +3 the passivant has left the vacancy's neighbours, and bonds only to O204. That charge's energies and levels are those of the open vacancy with the passivant beside it. This site's other passivants may count from the higher form, so their energies needn't compare with these. Bare: In HSE06's charge +2 the stack has rebonded well beyond the defect, and an atom over 5 Å away has moved by over 1 Å. Its energy and levels include that rearrangement.", "HSE06": 3.03, "HISS": 3.6, "TASK": 2.27, "r²SCAN": 2.18}, {"member": "at a depth of 5.4 Å (O219, which was bonded to two Hf)", "note": "In HSE06's charge +3 the passivant has left the vacancy's neighbours, and bonds only to O210. The vacancy has itself moved or spread, so that charge's energies and levels include a rearrangement. This site's other passivants may count from the higher form, so their energies needn't compare with these. Bare: In HSE06's charge +2 the form given has rebonded, so that the defect left the site at which it was made, or spread into the glass. A level to a charge that stayed includes that rearrangement, which needn't be undone when the carrier returns. With the passivant: In HSE06 these atoms have left their sites in the clean stack, by up to 2.1 Å: in charge +3, O95 and O210. The energies and levels of such a charge include that rearrangement. With the passivant: In HSE06's charge +3 the stack has rebonded well beyond the defect, and an atom over 5 Å away has moved by over 1 Å. Its energy and levels include that rearrangement.", "HSE06": 3.38, "HISS": 3.99, "TASK": 2.74, "r²SCAN": 2.41}], "agreement": {"margin": 0.05, "HISS against HSE06": {"on_each_member's_sign": {"agree": 4, "disagree": 0}, "on_each_pair's_order": {"agree": 5, "disagree": 0, "too_close_to_tell": 1}, "mean_difference": 0.573, "mean_absolute_difference_as_percent_of_the_mean_size": 19.1, "mean_absolute_difference_in_changes_between_members_as_percent_of_their_mean_size": 9.8}, "TASK against HSE06": {"on_each_member's_sign": {"agree": 4, "disagree": 0}, "on_each_pair's_order": {"agree": 5, "disagree": 0, "too_close_to_tell": 1}, "mean_difference": -0.67, "mean_absolute_difference_as_percent_of_the_mean_size": 22.4, "mean_absolute_difference_in_changes_between_members_as_percent_of_their_mean_size": 56.5}, "r²SCAN against HSE06": {"on_each_member's_sign": {"agree": 4, "disagree": 0}, "on_each_pair's_order": {"agree": 5, "disagree": 0, "too_close_to_tell": 1}, "mean_difference": -0.857, "mean_absolute_difference_as_percent_of_the_mean_size": 28.7, "mean_absolute_difference_in_changes_between_members_as_percent_of_their_mean_size": 24.7}}}]}